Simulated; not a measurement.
{"series": "Ions by the loss of C5Me5 from Rh(C5Me5)(CO)ₙ, in the gas", "what_changes": "the number of CO ligands, n", "about": "These values are gathered from the members' own records, and the series may have further members that aren't given here. A pair of members is compared in the methods that have both. The methods disagree on it if two put it in opposite orders, each by more than any stated margin, and it's otherwise too close to tell if one is within that margin. Signs are counted likewise. A percentage is null where the mean size is within the margin. Agreement between methods doesn't show that they're right.", "quantities": [{"quantity": "the threshold at 0 K of dissociative attachment, with the electron on what is lost, in eV", "methods_and_checks": ["A threshold is the least energy that an electron has to bring for the parts at rest, with no barrier or resonance calculated, and a negative one means that the step gives out energy. Single points in PySCF, in a triple-zeta basis with diffuse functions (quadruple zeta for CCSD(T)), on ωB97X-D3(BJ) structures, with a shared spin–orbit shift and, unless the value is vertical, zero-point energy. A member may never have been made. Each ion has the lowest form that any start reached. Other isomers weren't searched for, and may lie lower. Thresholds of attachment aren't checked against measurements."], "members": [{"member": "e⁻ + Rh(C5Me5) → Rh + C5Me5⁻", "note": "The doublet of Rh lies too close to its quartet to be sure of its spin. One determinant may give only part of the spin–orbit lowering of the free Rh, so thresholds that produce it may be too high.", "ωB97M-V": 1.79, "PBE0-D3(BJ)": 1.63, "r²SCAN-D4": 1.75, "B2GP-PLYP-D3(BJ)": 1.79}, {"member": "e⁻ + Rh(C5Me5)(CO) → Rh(CO) + C5Me5⁻", "note": "The methods disagree on the spin of Rh(C5Me5)(CO): the triplet is lower in r²SCAN-D4, by up to 0.02 eV. The relaxed Rh(C5Me5)(CO) is taken as the singlet in every method.", "ωB97M-V": 1.51, "PBE0-D3(BJ)": 1.64, "r²SCAN-D4": 1.83, "B2GP-PLYP-D3(BJ)": 1.99}, {"member": "e⁻ + Rh(C5Me5)(CO)2 → Rh(CO)2 + C5Me5⁻", "ωB97M-V": 2.4, "PBE0-D3(BJ)": 2.4, "r²SCAN-D4": 2.47, "B2GP-PLYP-D3(BJ)": 2.87}], "agreement": {"margin": 0.05, "all methods": {"on_each_member's_sign": {"agree": 3, "disagree": 0}, "on_each_pair's_order": {"agree": 2, "disagree": 1}}, "PBE0-D3(BJ) against ωB97M-V": {"on_each_member's_sign": {"agree": 3, "disagree": 0}, "on_each_pair's_order": {"agree": 2, "disagree": 0, "too_close_to_tell": 1}, "mean_difference": -0.01, "mean_absolute_difference_as_percent_of_the_mean_size": 5.1, "mean_absolute_difference_in_changes_between_members_as_percent_of_their_mean_size": 32.6}, "r²SCAN-D4 against ωB97M-V": {"on_each_member's_sign": {"agree": 3, "disagree": 0}, "on_each_pair's_order": {"agree": 2, "disagree": 1}, "mean_difference": 0.117, "mean_absolute_difference_as_percent_of_the_mean_size": 7.5, "mean_absolute_difference_in_changes_between_members_as_percent_of_their_mean_size": 40.4}, "B2GP-PLYP-D3(BJ) against ωB97M-V": {"on_each_member's_sign": {"agree": 3, "disagree": 0}, "on_each_pair's_order": {"agree": 2, "disagree": 1}, "mean_difference": 0.317, "mean_absolute_difference_as_percent_of_the_mean_size": 16.7, "mean_absolute_difference_in_changes_between_members_as_percent_of_their_mean_size": 53.9}}}, {"quantity": "the threshold at 0 K of dissociative ionisation, in eV", "methods_and_checks": ["A threshold is the least energy that an electron has to bring for the parts at rest, with no barrier or resonance calculated, and a negative one means that the step gives out energy. Single points in PySCF, in a triple-zeta basis with diffuse functions (quadruple zeta for CCSD(T)), on ωB97X-D3(BJ) structures, with a shared spin–orbit shift and, unless the value is vertical, zero-point energy. A member may never have been made. Each ion has the lowest form that any start reached. Other isomers weren't searched for, and may lie lower. The check that follows covers only the members that are marked as within it. On 16 measured thresholds of dissociative ionisation (of halomethanes, three hydrides and three carbonyls), ωB97M-V is off by a mean of 0.25 eV (2.1%), which passes the limit of 3% that was set beforehand, as do its trends."], "members": [{"member": "e⁻ + Rh(C5Me5) → Rh⁺ + C5Me5 + 2 e⁻", "note": "One determinant may give only part of the spin–orbit lowering of the free Rh⁺, so thresholds that produce it may be too high.", "ωB97M-V": 10.16, "PBE0-D3(BJ)": 10.35, "r²SCAN-D4": 10.61, "B2GP-PLYP-D3(BJ)": 10.5}, {"member": "e⁻ + Rh(C5Me5)(CO) → Rh(CO)⁺ + C5Me5 + 2 e⁻", "note": "The methods disagree on the spin of Rh(C5Me5)(CO): the triplet is lower in r²SCAN-D4, by up to 0.02 eV. The relaxed Rh(C5Me5)(CO) is taken as the singlet in every method.", "ωB97M-V": 10.45, "PBE0-D3(BJ)": 10.63, "r²SCAN-D4": 10.93, "B2GP-PLYP-D3(BJ)": 11.28}, {"member": "e⁻ + Rh(C5Me5)(CO)2 → Rh(CO)2⁺ + C5Me5 + 2 e⁻", "note": "The methods disagree on the spin of Rh(CO)2⁺: the triplet is lower in ωB97M-V, by up to 0.08 eV. The relaxed Rh(CO)2⁺ is taken as the singlet in every method.", "ωB97M-V": 11.32, "PBE0-D3(BJ)": 11.45, "r²SCAN-D4": 11.63, "B2GP-PLYP-D3(BJ)": 12.17}], "agreement": {"margin": 0.05, "all methods": {"on_each_member's_sign": {"agree": 3, "disagree": 0}, "on_each_pair's_order": {"agree": 3, "disagree": 0}}, "PBE0-D3(BJ) against ωB97M-V": {"on_each_member's_sign": {"agree": 3, "disagree": 0}, "on_each_pair's_order": {"agree": 3, "disagree": 0}, "mean_difference": 0.167, "mean_absolute_difference_as_percent_of_the_mean_size": 1.6, "mean_absolute_difference_in_changes_between_members_as_percent_of_their_mean_size": 5.2}, "r²SCAN-D4 against ωB97M-V": {"on_each_member's_sign": {"agree": 3, "disagree": 0}, "on_each_pair's_order": {"agree": 3, "disagree": 0}, "mean_difference": 0.413, "mean_absolute_difference_as_percent_of_the_mean_size": 3.9, "mean_absolute_difference_in_changes_between_members_as_percent_of_their_mean_size": 14.7}, "B2GP-PLYP-D3(BJ) against ωB97M-V": {"on_each_member's_sign": {"agree": 3, "disagree": 0}, "on_each_pair's_order": {"agree": 3, "disagree": 0}, "mean_difference": 0.673, "mean_absolute_difference_as_percent_of_the_mean_size": 6.3, "mean_absolute_difference_in_changes_between_members_as_percent_of_their_mean_size": 44.0}}}, {"quantity": "the threshold at 0 K of dissociative attachment, with the electron on what remains, in eV", "methods_and_checks": ["A threshold is the least energy that an electron has to bring for the parts at rest, with no barrier or resonance calculated, and a negative one means that the step gives out energy. Single points in PySCF, in a triple-zeta basis with diffuse functions (quadruple zeta for CCSD(T)), on ωB97X-D3(BJ) structures, with a shared spin–orbit shift and, unless the value is vertical, zero-point energy. A member may never have been made. Each ion has the lowest form that any start reached. Other isomers weren't searched for, and may lie lower. Thresholds of attachment aren't checked against measurements."], "members": [{"member": "e⁻ + Rh(C5Me5) → Rh⁻ + C5Me5", "note": "One determinant may give only part of the spin–orbit lowering of the free Rh⁻, so thresholds that produce it may be too high.", "ωB97M-V": 2.05, "PBE0-D3(BJ)": 1.91, "r²SCAN-D4": 1.89, "B2GP-PLYP-D3(BJ)": 2.13}, {"member": "e⁻ + Rh(C5Me5)(CO) → Rh(CO)⁻ + C5Me5", "note": "The methods disagree on the spin of Rh(C5Me5)(CO): the triplet is lower in r²SCAN-D4, by up to 0.02 eV. The relaxed Rh(C5Me5)(CO) is taken as the singlet in every method.", "ωB97M-V": 1.92, "PBE0-D3(BJ)": 1.66, "r²SCAN-D4": 1.58, "B2GP-PLYP-D3(BJ)": 1.72}, {"member": "e⁻ + Rh(C5Me5)(CO)2 → Rh(CO)2⁻ + C5Me5", "ωB97M-V": 1.85, "PBE0-D3(BJ)": 1.58, "r²SCAN-D4": 1.4, "B2GP-PLYP-D3(BJ)": 1.66}], "agreement": {"margin": 0.05, "all methods": {"on_each_member's_sign": {"agree": 3, "disagree": 0}, "on_each_pair's_order": {"agree": 3, "disagree": 0}}, "PBE0-D3(BJ) against ωB97M-V": {"on_each_member's_sign": {"agree": 3, "disagree": 0}, "on_each_pair's_order": {"agree": 3, "disagree": 0}, "mean_difference": -0.223, "mean_absolute_difference_as_percent_of_the_mean_size": 11.5, "mean_absolute_difference_in_changes_between_members_as_percent_of_their_mean_size": 65.0}, "r²SCAN-D4 against ωB97M-V": {"on_each_member's_sign": {"agree": 3, "disagree": 0}, "on_each_pair's_order": {"agree": 3, "disagree": 0}, "mean_difference": -0.317, "mean_absolute_difference_as_percent_of_the_mean_size": 16.3, "mean_absolute_difference_in_changes_between_members_as_percent_of_their_mean_size": 145.0}, "B2GP-PLYP-D3(BJ) against ωB97M-V": {"on_each_member's_sign": {"agree": 3, "disagree": 0}, "on_each_pair's_order": {"agree": 3, "disagree": 0}, "mean_difference": -0.103, "mean_absolute_difference_as_percent_of_the_mean_size": 8.1, "mean_absolute_difference_in_changes_between_members_as_percent_of_their_mean_size": 140.0}}}]}